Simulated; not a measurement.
{"fragment": "SiFI3", "formula": "SiFI3", "face": "C54-TiSi₂(111)", "about": "Part of a network of reactions for the thermal atomic layer deposition of TiSi2 on itself. The slab was cut from the crystal at rev-vdW-DF2's lattice (a = 4.805, b = 8.267, c = 8.541 Å), and is 6.9 Å thick, with its lowest 42% of atoms held and Si outermost. In rev-vdW-DF2 it had the lowest surface energy of 26 endings of 9 low-index faces that aren't polar, each in its smallest cell, at chemical potentials midway between those of the film's equilibria with its two neighbouring solids. In rev-vdW-DF2's tests of this slab with Cl, CO and an adatom, a finer k-mesh than the energies' moved an energy of adsorption by up to 0.01 eV (1.1%), a wider cell (where the site was the same) by 0.006 eV (0.5%), and more held layers by 0.04 eV (3.5%), where the percentages are of those energies' mean size. The film is taken to be this form of the crystal, though it may grow in another, or be amorphous.", "method": "Plane-wave PAW DFT. rev-vdW-DF2 made the structures and vibrations, from starts that learned potentials proposed, and r²SCAN+rVV10, optB88-vdW and RPBE are single points on those structures. optB88-vdW is close kin to rev-vdW-DF2, so their agreement shows little, and RPBE has no dispersion, so it binds large fragments too weakly. A star marks what is adsorbed. Each fragment is alone in its cell on a clean face, where a film that grows is crowded and rough. Energies are electronic, with no zero-point energy unless they say so. The slab is Ti24Si48, with its lowest 30 atoms held, in a cell of 1.36 nm² by 25 Å, with a dipole correction. Its k-mesh is 2×2 shifted for structures and 3×3 for energies, which are extrapolated from a Gaussian smearing of 0.2 eV. Each energy had a search for lower electronic states. rev-vdW-DF2's also tested for a magnet, and the other methods have spin only where it found one. Free molecules and solids were relaxed in rev-vdW-DF2 too, in cells and meshes of their own, and each method has one cutoff for them and the slab. Atoms count as bonded within 1.22 times the sum of their covalent radii plus 0.1 Å, and hollows of different stacking aren't told apart. Wavenumbers are with the slab held still, so by the reduced mass the stretch of a bond to one of its atoms is too low, by up to about half where that atom is much the lighter.", "search": "The learned potential PET-MAD relaxed 112 starts, which were made by bringing the free molecule down onto the face, so a form that lies behind a barrier isn't among them. It then tried 96 changes to the lowest. Another learned potential relaxed 144 more starts. DFT relaxed 5 of the proposed structures.", "known_errors": ["Against 9 binding energies of H, O and small molecules on Ru, Rh and Ir, derived from measurements, the mean absolute error was 0.33 eV (29% of the mean size) in rev-vdW-DF2, 0.49 (43%) in r²SCAN+rVV10, 0.33 (29%) in optB88-vdW and 0.29 (25%) in RPBE. In rev-vdW-DF2, all of them were too strong. RPBE's error is mostly that of NH₃ and two alkanes, which it binds too weakly or not at all. In rev-vdW-DF2, 7 differences between them of over 0.2 eV (0.61 on average) were 25% off, and 100% had the right sign. So rev-vdW-DF2 missed our pass mark (0.2 eV and 25%, with differences under 50% off and 85% right in sign). Trends between faces are barely tested. No measured case had a halogen, a precursor or a large ligand, or was on Mo or a compound.", "A random 75 early fragments were searched again, about three times as hard and from another seed. In rev-vdW-DF2 that found a state over 0.1 eV lower (3% of a mean formation energy) in 6 of them, by at most 0.8 eV. The larger ones among them had had about 50 to 65 starts on PET-MAD, where later ones have 112."], "adsorption_energy_eV": {"reaction": "SiFI3(g) → SiFI3*", "rev-vdW-DF2": -0.67, "r²SCAN+rVV10": -0.63, "optB88-vdW": -0.75, "RPBE": 0.43, "range": "1.18 eV, 190% of their mean size (0.12 eV without RPBE)", "signs": "differ, but only by RPBE's"}, "formation_energy_eV": {"reaction": "HF(g) + SiH4(g) + 3 HI(g) → SiFI3* + 4 H2(g)", "rev-vdW-DF2": -3.83, "r²SCAN+rVV10": -3.95, "optB88-vdW": -4.02, "RPBE": -2.38, "range": "1.64 eV, 46% of their mean size (0.19 eV without RPBE)", "signs": "agree"}, "desorption": {"about": "Whole, by detailed balance with an ideal gas, assuming that every collision sticks with no barrier, on 15 sites a nm². It may react sooner. The adsorbate's atoms vibrate harmonically on a rigid slab, with imaginary modes and those under 50 cm⁻¹ raised to that, which understates the entropy of what is loosely bound.", "°C": [200, 300, 400], "rev-vdW-DF2_zero_point_change_on_adsorbing_eV": 0.01, "free_energy_of_adsorption_at_10_Pa_eV": {"rev-vdW-DF2": [0.68, 0.95, 1.21], "r²SCAN+rVV10": [0.72, 0.98, 1.24], "optB88-vdW": [0.6, 0.86, 1.13]}, "log10_rate_constant_per_s": {"rev-vdW-DF2": [10.8, 11.9, 12.6], "r²SCAN+rVV10": [11.2, 12.2, 12.8], "optB88-vdW": [9.9, 11.1, 11.9], "range": [1.3, 1.1, 0.9]}, "unbound_at_this_structure_or_too_weakly_bound_for_a_rate_in": ["RPBE"]}, "in_rev-vdW-DF2": {"bonded": "I to 1 Ti", "bonds_to_the_slab_Å": {"I5–Ti(s)": [3.14]}, "own_bonds_Å": {"F1–Si2": 1.6, "Si2–I3": 2.44, "Si2–I4": 2.44, "Si2–I5": 2.52}, "bader_charge_e": -0.04, "bader_charges_e": {"F1": -0.85, "Si2": 1.99, "I3": -0.42, "I4": -0.42, "I5": -0.34}, "work_function_eV": {"clean": 4.68, "with_it": 4.59}, "d_band_centre_of_the_bonded_atoms_when_clean_eV": 1.13, "largest_move_of_a_slab_atom_Å": 0.12, "wavenumbers_cm-1": "11 18 22 30 33 46 70 72 107 153 172 202 370 407 849", "poses_and_their_eV_above_it_on_the_structures_mesh": [["I to 1 Ti", 0.0], ["no bond to the slab", 0.04], ["I to 1 Ti", 0.07]], "structure_Å": "F1 0.00 0.00 5.07; Si2 -0.34 0.37 3.55; I3 -0.07 2.78 3.27; I4 -2.61 -0.36 3.02; I5 1.34 -0.88 2.14; Ti(s) 0.64 -0.47 -0.89"}, "run_times": ["a search for a fragment's poses with the learned potential PET-MAD (77 atoms): 444 s on 16 vCPUs (Intel Xeon).", "relaxations with a learned potential, and not DFT (77 atoms): 19 s on one shared H100.", "rev-vdW-DF2 relaxation of a slab, 6 runs (72 to 77 atoms): 25 to 261 s each on 16 vCPUs (AMD EPYC, Intel Xeon).", "rev-vdW-DF2 single point on a slab, with a search for lower electronic states, 4 runs (72 to 77 atoms): 14 to 860 s each on 16 vCPUs (AMD EPYC, Intel Xeon).", "r²SCAN+rVV10 single point on a slab, with a search for lower electronic states, 2 runs (72 to 77 atoms): 85 to 106 s each on 16 vCPUs (AMD EPYC).", "optB88-vdW single point on a slab, with a search for lower electronic states, 2 runs (72 to 77 atoms): 27 to 36 s each on 16 vCPUs (AMD EPYC).", "RPBE single point on a slab, with a search for lower electronic states, 2 runs (72 to 77 atoms): 19 to 43 s each on 16 vCPUs (AMD EPYC, Intel Xeon).", "rev-vdW-DF2 force constants of an adsorbate by finite differences in the DFT code (77 atoms): 762 s on 16 vCPUs (Intel Xeon)."]}